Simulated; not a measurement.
{"formula": "La3Au2Ge4", "space_group": "C2/m", "property": "optical response and colour of a metal", "method": {"name": "r²SCAN", "program": "dft", "known_error": "In our tests on 21 metals, its reflectance near 633 nm missed the measured one by 4 percentage points in the median, but by 19 to 28 in copper, TiN and AuAl₂, and in an earlier test by 38 in VN."}, "notes": ["The spectrum is that of independent particles, without local fields or spin–orbit coupling. The free electrons' damping isn't calculated, but taken as 0.1 eV. The transitions between bands are smeared by 0.1 eV, and their lifetimes, which would smooth peaks and dips, are left out.", "A reflectance is a flat surface's at normal incidence, and the colour is that of its mirror reflection in daylight. They and ε are means over polarisations. The film is free-standing and has that mean ε, and the sunlight is AM1.5G. The sphere is far smaller than the wavelength, and a value for a range is a mean over photon energy.", "r²SCAN puts the filled d bands of Au too high, so any transitions from them begin too low, in a true metal by some tenths of an eV. r²SCAN misplaces the f levels of La, so the transitions from or to them are unreliable.", "The lowest plasmon is taken as the first energy at which ε₁ rises through zero with an ε₂ under 2, or under 5 if that zero is sharp. The strongest peak of energy loss can lie far higher. Over 8 eV ε₁ often grazes zero, so the plasmon can be many eV wide, and another zero could have counted. Its energy hasn't been tested against measurement."], "structure": {"cell": {"a": 11.449, "b": 4.432, "c": 8.654, "beta": 100.92}, "sites": [["La", "2a", 0, 0, 0], ["La", "4i", 0.3366, 0, 0.3305], ["Au", "4i", 0.3841, 0, 0.7164], ["Ge", "4i", 0.0526, 0, 0.3853], ["Ge", "4i", 0.2856, 0, 0.954]], "relaxed_in": "r²SCAN", "starting_structure": "a calculated one from the Alexandria database"}, "values": {"unscreened_plasma_energy_of_free_electrons_eV": 2.7, "least_unscreened_plasma_energy_over_polarisations_eV": 1.93, "polarisation_of_plasmon_and_onset": "in the direction in which the crystal conducts best", "lowest_plasmon_eV": 12.87, "interband_onset_eV": null, "reflectance_percent": {"450 nm": 44, "550 nm": 46, "633 nm": 48, "650 nm": 49}, "permittivity_at_633_nm": {"ε1": 2.5, "ε2": 17}, "interband_ε2": {"0.5 eV": 32, "0.75 eV": 28, "1 eV": 25, "1.25 eV": 24, "1.5 eV": 23, "2 eV": 17, "3 eV": 13, "5 eV": 9.4}, "colour_CIELAB": {"L*": 73, "a*": 1, "b*": 2, "C*": 3}, "sunlight_absorbed_by_an_opaque_piece_percent": 50, "daylight_through_a_10_nm_film_percent": 29, "width_of_hyperbolic_range_eV": 0.0, "absorption_of_a_small_sphere_in_water_um2_per_um3": {"400 to 700 nm": 15, "700 to 1350 nm": 5.5}, "mean_interband_ε2_from_800_to_2500_nm": 26}, "ground_state": {"method": "r²SCAN", "program": "dft", "energy_above_hull_meV_per_atom": 0, "magnetic_order": "none"}, "notes_on_the_results": {"notes": ["The free electrons' plasma energy is 2.70 eV (3.4 along b, 2.5 at 26° from a and 1.9 at 37° from c). The plasmon is given for light polarised in the direction in which the crystal conducts best. That polarisation's ε₁ first rises through zero at 0.63 eV, but with an ε₂ of 38 that is too damped to count as a plasmon. The lowest zero that is sharp, or has little loss, is the plasmon at 12.87 eV.", "For light polarised in the direction in which the crystal conducts best, the ε₂ of the transitions between bands is already over 1 at 0.3 eV, the lowest energy that is looked at, so no onset is given. A clear window, in which it stays under 1 just above the plasmon, is looked for only where the plasmon lies under 5 eV.", "At 633 nm, by axis, ε is 1.2 + 22i at 38° from c, 3.1 + 12i at 49° from a and 3.2 + 17i along b. Depending on the polarisation, the reflectance runs from 41 to 55%, a contrast of 14 points.", "The absorption of a small sphere of it in water has no strong, clear peak between 0.5 and 5 eV, but rises to 53 μm² per μm³ by 5 eV. The sphere's plasmon needs ε₁ near −3.5 and a small ε₂.", "From 3.07 eV to 5.14 eV, ε₁ is negative for one polarisation and positive for another, and that is the widest of several such stretches. But to count as hyperbolic it has to be larger in size than ε₂ in both, and no such range is 0.05 eV wide. Within that stretch it comes nearest at 4.76 eV, where ε is −1.8 + 10i along b and 1.7 + 9.5i at 49° from a."]}, "run_times": {"this_property": ["r²SCAN single point with independent-particle optics (9 atoms, 300 k-points, 161 bands, k·p interpolation between the k-points): 2.7 min on 4 vCPUs (AMD EPYC)."]}}